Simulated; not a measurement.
{"formula": "Zr5In3Ga", "space_group": "P6_3/mcm", "property": "magnetic ground state among collinear orders", "method": {"name": "r²SCAN", "program": "dft", "known_error": "On metals with no moment on V to Ni or in an f shell in our tests, it told rightly whether a magnet has a net moment or is an antiferromagnet in 4 of 7, gave moments to 7 of 18 that have no magnetic order, and made weak magnets' moments several times too large. Its competing phases and elements may have used any of our builds. Put on one zero, their energies agreed within 0.13 meV per atom in nine of ten, but about one magnetic run in fifty ended in another state."}, "notes": ["The moments are spins alone, and a site's is that within a sphere whose radius is about 0.4 of its atom's shortest bond.", "A label such as Zr1 counts that element's sites, in the structure's order."], "caution": "Some of these results are doubtful; see the notes after them.", "values": {"magnetic_order": "antiferromagnetic", "kind_of_order_is_decided_in_this_method": true, "net_moment_μB_per_formula_unit": 0.0, "site_moments_μB": {"Zr1": [0.26, -0.26]}, "list_of_orders": [{"order": "the ground state's order (spins opposed in half of the Zr1–Zr1 pairs at 2.94 Å and all at 5.06 Å)", "energy_meV_per_magnetic_atom": -7.2}, {"order": "spins opposed in half of the Zr1–Zr1 pairs at 2.94 Å and 2/3 at 5.06 Å", "energy_meV_per_magnetic_atom": -5.1}, {"order": "spins opposed in half of the Zr1–Zr1 pairs at 2.94 Å and 1/3 at 5.06 Å", "energy_meV_per_magnetic_atom": -4.6}, {"order": "spins opposed in half of the Zr1–Zr1 pairs at 2.94 Å and none at 5.06 Å", "energy_meV_per_magnetic_atom": -3.8}, {"order": "no moments", "energy_meV_per_magnetic_atom": 0}]}, "structure": {"cell": {"a": 8.745, "c": 5.91}, "sites": [["Zr", "4d", "1/3", "2/3", 0], ["Zr", "6g", 0.2623, 0, 0.25], ["In", "6g", 0.6143, 0, 0.25], ["Ga", "2b", 0, 0, 0]], "relaxed_in": "r²SCAN", "starting_structure": "a calculated one from the Open Quantum Materials Database"}, "ground_state": {"method": "r²SCAN", "program": "dft", "energy_above_hull_meV_per_atom": 0}, "notes_on_the_results": {"notes": ["By their coarse meshes of k-points, the list's energies can be several meV off.", "Spins are opposed in half of the Zr1–Zr1 pairs at 2.96 Å. Only some starts reach its moments, and DFT often gives such a metal moments that the real one lacks, so this one's may not be real.", "This is the lowest state found from 15 collinear starts. The list's distances and energies, per magnetic atom, are from rougher runs with fewer k-points, on the structure relaxed from parallel spins. With the two compared states relaxed and with the full k-points, this state lies 7.8 meV per magnetic atom below the state without moments. The atoms that count as magnetic here are 2/5 of the Zr.", "In its magnetic order, a distortion shifts atoms by up to 0.01 Å, which is averaged out in the structure that is given."]}}